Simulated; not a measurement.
{"formula": "CuAsOSe", "space_group": "P2_1", "property": "lattice thermal conductivity", "of": {"temperature_K": 600}, "method": {"name": "the phonons' Boltzmann equation with three-phonon, four-phonon and isotope scattering, and wave-like tunnelling between branches, on forces from r²SCAN", "program": "The DFT code, phono3py 4.13 and FourPhonon 1.3, with our own scripts for the force constants", "known_error": "In our tests near 300 K, some in PBEsol, crystals that were too anharmonic for this method or had imaginary modes came out at 0.3 to 4 times the measured value."}, "notes": ["The crystal is taken as perfectly ordered, and any mixing of its elements on one kind of site, as in a solid solution, would usually lower the conductivity, and greatly if their masses differ widely.", "An element's sites are numbered in the order in which the structure lists them.", "Wavevectors q are in the reciprocal axes of the conventional cell.", "The remaining notes are on the crystal's structure and ground state.", "r²SCAN puts Cu's and Ag's filled d levels too high, so such a compound's gap is typically 0.6 to 1.1 eV too narrow, and can close."], "caution": "Some of these results are doubtful; see the notes after them.", "structure": {"cell": {"a": 6.428, "b": 4.37, "c": 10.616, "beta": 89.7}, "sites": [["Cu", "2a", 0.028, 0, 0.0753], ["Cu", "2a", 0.3506, 0.764, 0.9642], ["As", "2a", 0.1614, 0.368, 0.4606], ["As", "2a", 0.3985, 0.1249, 0.707], ["O", "2a", 0.0958, 0.973, 0.4816], ["O", "2a", 0.3003, 0.4248, 0.6058], ["Se", "2a", 0.0804, 1.0129, 0.8377], ["Se", "2a", 0.4117, 0.9856, 0.1618]], "relaxed_in": "r²SCAN", "starting_structure": "a calculated one from the Open Quantum Materials Database"}, "values": {"conductivity_W_per_m_K": null}, "ground_state": {"method": "r²SCAN", "program": "dft", "energy_above_hull_meV_per_atom": 83, "magnetic_order": "none"}, "notes_on_the_results": {"notes": ["The conductivity isn't settled, since at 600 K the calculated widths of its phonons are on average 26.2% of their frequencies, counting none as over 100%, and we trust this perturbation theory only up to 8%. Without four-phonon scattering, whose calculated rates are unsure once they are so high, the mean width would be 14.3%. The fitted force constants give no imaginary phonon.", "The solution itself came to 0.45 W/(m K), as a mean over directions. That and the figures below may be far off, and count as no values. In our tests, crystals that were too anharmonic mostly came out at 0.4 to 0.9 times their measured conductivities, but CuI at 4 times. The force constants were fitted to the forces in 142 randomly displaced supercells, with Born charges found by perturbation theory with r²SCAN.", "By direction, the solution came to 0.41 W/(m K) along a, 0.53 along b and 0.40 along c, and its principal values are 0.32, 0.50 and 0.53. The lowest lies 44° from c.", "The heat capacity is 2.14 MJ/(m³ K). In displacements as large as classical thermal motion's, the cubic forces are 28% of the harmonic ones. The strongest bonds set that figure, which says little of a loosely held atom. Over all the modes, most of which carry little heat, the phonons' widths are on average 26.2% of their frequencies, and would be 14.3% without four-phonon scattering. Four-phonon collisions make 35% of the scattering of those that carry the heat.", "Half of the heat is carried by phonons below 31 cm⁻¹, and nine tenths below 541, in a spectrum that reaches 787 and whose widest gap runs from 367 to 469. Half is carried by free paths of over 0.97 nm, in modes that hold 1.4% of the heat capacity. Half is carried by phonons that are faster than 1.5 km/s, and half by those that live longer than 0.70 ps. These medians follow whichever modes still carry the heat, so more scattering can raise them.", "By frequency, in steps of 100 cm⁻¹ from zero, the shares of the heat are 69, 4, 5, 8, 1, 4 and 4%, with 4% above 700. By branch, counted from the lowest at each wavevector, the first 6 carry 23, 21, 12, 3, 2 and 2%, and the other 42 together 37%.", "These are the 8 modes with the largest shares of the heat on this mesh of 495 wavevectors, each with its number of equivalent wavevectors, its frequency, speed and lifetime, and their joint share: branch 2 at q = (0, 0, 1/5), ×2, 10 cm⁻¹, 2.2 km/s, 10 ps, 4.0%; branch 3 at q = (0, 0, 1/5), ×2, 18 cm⁻¹, 3.2 km/s, 4.1 ps, 3.1%; branch 2 at q = (1/9, 0, 0), ×2, 13 cm⁻¹, 2.3 km/s, 8.6 ps, 3.1%; branch 1 at q = (1/9, 0, 0), ×2, 9 cm⁻¹, 1.7 km/s, 16 ps, 2.9%; branch 1 at q = (0, 1/11, 1/5), ×4, 13 cm⁻¹, 1.7 km/s, 5.3 ps, 2.1%; branch 1 at q = (1/9, 1/11, 0), ×4, 15 cm⁻¹, 1.8 km/s, 4.1 ps, 1.8%; branch 2 at q = (0, 1/11, 1/5), ×4, 19 cm⁻¹, 1.9 km/s, 3.2 ps, 1.5%; branch 2 at q = (1/9, 1/11, 0), ×4, 18 cm⁻¹, 2.0 km/s, 2.3 ps, 1.3%. The modes nearest Γ also stand for the longer waves that the mesh misses, so their shares, and those of the lowest frequencies, depend on the mesh. The four-phonon rates are sampled at random, so the lifetime and share of a mode that is scattered mostly that way can be far off.", "It would be 22% higher without four-phonon scattering, the same with one isotope of each element, and the same by relaxation times, which treat every collision as resisting the flow. Tunnelling between modes gives 70% of it, or 0.31 W/(m K), which is left out of the shares of the heat above. Our own correction for the longest sound waves, which phono3py's mesh samples poorly, gives 4% of the conductivity. In grains of 100 nm, whose walls scatter every phonon, it is 0.44 W/(m K), or 98% as much. That includes 0.31 W/(m K) of tunnelling, which was calculated again with the walls' scattering added to the modes' widths. Of the heat in those grains, tunnelling aside, half is carried below 34 cm⁻¹ and nine tenths below 546, and the lowest three branches carry 54%. With tunnelling, the conductivity within such a grain is 0.40 W/(m K) along a, 0.52 along b and 0.40 along c. Tunnelling isn't calculated again for the mean values without four-phonon scattering and with one isotope of each element, but is held at 0.31 W/(m K).", "By the fitted force constants, the lowest optical mode at Γ is 31 cm⁻¹, with 41% of its kinetic energy on Se (26% on Se1 and 15% on Se2), 40% on Cu (20% on Cu2 and 20% on Cu1) and 13% on As; and the lowest mode of the waves that double the cell, at q = (0, 0, 1/2), is 19 cm⁻¹, moving the atoms mostly along b, with 46% of its kinetic energy on Se (28% on Se1 and 18% on Se2), 42% on Cu (25% on Cu1 and 17% on Cu2) and 11% on As. Under 40 cm⁻¹ the fit can be off by tens of cm⁻¹, and can hide a weak instability. A mode can be low because its atoms are heavy, so these shares needn't show which atom is held most loosely.", "At 600 K its phonons are strongly damped. Heat then also shifts their frequencies, which is left out, and can change the value by a third or more.", "A separate calculation of its harmonic spectrum, by frozen waves, found no imaginary mode at its own wavevectors.", "The remaining notes are on the crystal's structure and ground state.", "The crystal's relaxation moved far from the starting structure."]}, "run_times": {"this_property": ["Drawing of randomly displaced supercells: 2 s on 4 vCPUs (AMD EPYC).", "r²SCAN single point, 146 runs: from 6 s (48 atoms, 8 k-points) to 75 s (80 atoms, 12 k-points) on 16 vCPUs, summing to 66 min.", "r²SCAN DFPT permittivity and Born charges with their ground state (16 atoms, 80 k-points, further k-points of its own for the field's response): 69 s on 16 vCPUs (AMD EPYC).", "phono3py and FourPhonon, phonon Boltzmann transport with three-phonon scattering and randomly sampled four-phonon processes, after a fit of force constants to given forces (16 atoms, 495 three-phonon q-points): 9.2 min on 16 vCPUs (AMD EPYC).", "Together these used 20 vCPU-hours."]}}